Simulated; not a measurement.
{"formula": "Er5Co2Te2", "space_group": "Cmcm", "property": "plasma frequency and Fermi velocity", "method": {"name": "r²SCAN", "program": "Our DFT code and BoltzTraP2 26.3.1", "known_error": "In our tests on 28 metals, its plasma frequencies missed the measured ones by 13% in the median and were mostly too high, most of all in the magnets Fe and FeSn, at 1.7 and 2.6 times the measured."}, "notes": ["BoltzTraP2 interpolated the bands from 1588 irreducible k-points. The sums over the Fermi surface are at 300 K, without spin–orbit coupling. The plasma frequency is Drude's, unscreened. All electrons are taken to have one mean free path λ, which isn't calculated. Correlations that make electrons heavier are left out.", "These are the figures of the magnetic order that is given, and can change much with that order.", "The remaining notes are on the crystal's structure and ground state.", "Er is calculated as trivalent, with its 4f electrons held in the core, so their moment and levels are left out. Its PAW file is pslibrary's, regenerated with an added f projector that was set by agreement with VASP.", "r²SCAN can give a metal moments that are too large, or that the real one lacks, and can choose the wrong order."], "caution": "The crystal's structure or ground state is in some doubt; see the notes after the results.", "structure": {"cell": {"a": 3.887, "b": 15.012, "c": 14.832}, "sites": [["Er", "4c", 0, 0.1055, 0.25], ["Er", "8f", 0, 0.2418, 0.6317], ["Er", "8f", 0, 0.4627, 0.1254], ["Co", "4c", 0, 0.3238, 0.25], ["Co", "4c", 0, 0.9132, 0.25], ["Te", "8f", 0, 0.119, 0.0381]], "relaxed_in": "r²SCAN", "starting_structure": "a calculated one from the Materials Project"}, "values": {"plasma_frequency_eV": 1.99, "rms_fermi_velocity_1e5_m_per_s": 2.75, "resistivity_times_mean_free_path_1e-16_ohm_m2": 37.3, "lowest_plasma_frequency_eV": 1.69, "highest_plasma_frequency_eV": 2.41, "resistivity_times_mean_free_path_along_best_axis_1e-16_ohm_m2": 27.2, "resistivity_times_mean_free_path_along_worst_axis_1e-16_ohm_m2": 47.2, "spin_polarisation_of_current_percent": 37}, "ground_state": {"method": "r²SCAN", "program": "our DFT code", "energy_above_hull_meV_per_atom": 0, "magnetic_order_without_4f_moments": "ferrimagnetic", "kind_of_order_is_decided_in_this_method": false}, "notes_on_the_results": {"notes": ["The plasma frequency is 2.41 eV along a, 1.79 along b and 1.69 along c, with a root mean square of 1.99.", "The resistivity times λ is 27.2 × 10⁻¹⁶ Ω m² along a, 44.5 along b and 47.2 along c, with a harmonic mean of 37.3.", "The mean plasma frequency is 1.65 eV for the majority spin and 1.12 eV for the minority spin, which add in squares. In these sums the two spins have 0.25 and 0.23 states per eV and atom, with root-mean-square velocities of 3.19 and 2.21 × 10⁵ m/s. With one relaxation time, the current's spin polarisation is 37%, in favour of the majority spin.", "The remaining notes are on the crystal's structure and ground state.", "The magnetic order is undecided, since the lowest states are too close to rank with confidence.", "A further run with spin–orbit coupling ended with markedly other moments than the ground state's, which may or may not be the coupling's doing."]}, "run_times": {"this_property": ["Our DFT code, r²SCAN single point with band energies, 13 runs (18 atoms, 320 k-points, spin-polarised): from 1.8 min (bands at 306 k-points) to 4.2 min (bands at 320 k-points) on 16 vCPUs (AMD EPYC), summing to 35 min.", "BoltzTraP2, band interpolation and Boltzmann transport, 5 runs (18 atoms): from 3 s (21 bands, 48 irreducible k-points) to 21 s (22 bands, 1,588 irreducible k-points) on 4 vCPUs (AMD EPYC), summing to 36 s.", "Together these used 9.3 vCPU-hours."]}}